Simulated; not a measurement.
{"property": "capture of carriers at a defect's level", "host": "Hf₀.₅Zr₀.₅O₂ in hafnia's polar orthorhombic form, with Hf and Zr in alternate (001) planes", "formula": "HfZrO4", "space_group": "Pc", "defect": "C on a site of O next to La on a site of Hf", "symbol": "C_O–La_Hf", "level": "(+2/+1)", "series": ["Capture at the levels of C_O–La_Hf in Hf₀.₅Zr₀.₅O₂ in hafnia's polar orthorhombic form, with Hf and Zr in alternate (001) planes", "Capture at the (+2/+1) level of C_O in Hf₀.₅Zr₀.₅O₂ in hafnia's polar orthorhombic form, with Hf and Zr in alternate (001) planes, alone and with a neighbouring defect", "Capture at the (+2/+1) level of La_Hf in Hf₀.₅Zr₀.₅O₂ in hafnia's polar orthorhombic form, with Hf and Zr in alternate (001) planes, alone and with a neighbouring defect"], "method": "Every value is calculated by DFT, and not measured, in our plane-wave PAW DFT code. Each is under its method's name: the screened hybrid HSE06; DD-r²SCAN, which is r²SCAN with a share of 1/ε∞ = 0.205 of unscreened exact exchange; the middle-range hybrid HISS; or plain r²SCAN, whose gap is too narrow. The cell has 144 sites, on r²SCAN's lattice, with one mean-value k-point and smooth cutoffs centred on 510 eV (HSE06 and HISS) and 540 eV (DD-r²SCAN and r²SCAN). Each charge's start came from a search of many sites, shapes and spins in r²SCAN and HSE06, on an earlier build. HSE06 relaxed those starts. To find two states that a downhill path joins, one charge's structure is then given the other charge and relaxed. Each method relaxed both states at those spins, and followed each along the line through the minima, with closed shells kept unpolarised. Lower electronic states were searched for at both minima's structures, and not at the other points. The points take a looser SCF tolerance than the default, which moved a test's energy by under 0.2 meV. Where the carrier leaves its orbital on the defect, the difference of the two curves is extended as a straight line. Levels have Kumagai and Oba's correction (Phys. Rev. B 89, 195205), and count from that method's own band edges. The ions beyond the cell are added, as a second vibration that a point charge displaces, to the relaxation energies, Huang–Rhys factors, light, barriers and cross-sections. Cross-sections follow Alkauskas, Yan and Van de Walle (Phys. Rev. B 90, 075202), on each method's anharmonic curves. All take HSE06's electron–phonon coupling with the bands within 26 meV of the edge, uncorrected for the cell's charge, and a point charge's Sommerfeld factor at HSE06's harmonic mean mass. That analysis is by our own code. There is no spin–orbit coupling, dispersion term, vibrational entropy or narrowing of the gap by vibrations.", "lab_check": {"result": "This kind missed most of the marks that were set before it was compared with measurements. Only its levels passed. The figures are HSE06's, mostly for Si, Ge and GaN, and no gate oxide or silicon nitride was checked.", "levels": "Passed in HSE06 and DD-r²SCAN, and missed in the other two. 55 of 57 were found, and missed by 0.13 eV on average (10% of the gap), and by up to 0.67. DD-r²SCAN's missed by 0.13, HISS's by 0.18 and r²SCAN's by 0.28. Differences within a host missed by 0.14 eV, which is 90% of their mean size, though those over 0.2 eV had the right sign in 93% of pairs. The only three in oxides (Ga₂O₃ and ZnO) were all about 0.4 eV too shallow (34 to 71% of their depth). HSE06's gaps of GaN and AlN are 8% too narrow, and the other hybrids' 5 to 16% too wide. Oxides' gaps may be further off.", "relaxation_energies": "Missed. 20 were too large by 0.17 eV on average (53% of the measured mean), as an offset and not a factor, and the other hybrids' were larger still. In GaN about 0.07 eV of that comes from how the measured ones are defined. Changes within a host were good to 28%, and those over 0.1 eV had the right sign in 96% of pairs. Ten phonon energies were 37% too low, largely as they leave out the ions beyond the cell.", "light": "Missed. All 16 energies were too low, by 0.45 eV on average (17%; DD-r²SCAN's missed by 12% and HISS's by 11%) and by up to 1.3 in ZnO, though changes over 0.2 eV within a host all had the right sign. Ten widths in GaN were within 11% on average, but their order was unreliable.", "cross_sections": "Missed badly. 30 of 44 got a value. The 16 that release under three times their relaxation energy were off by a median factor of 10, and by up to 10⁵. The other 14 were off by a median factor of about 6,000, and by up to 10¹⁰ or more, nearly all too low, as were all 7 at attractive centres.", "barriers": "Missed. The cross-sections' own had a value for only 11, which missed by 0.02 eV on average, or as much as their size. Of the 16 classical barriers on the curves, 8 were under 0.1 eV, and the rest were 0.12 to 2.3 eV. So a high barrier or a small cross-section here doesn't show that the real capture is slow."}, "known_error": "A random sample, of 69 levels of 25 defects, was repeated in HSE06 in a cell about twice as large, at one k-point. In gaps over 2 eV the levels moved by 0.3% of the gap on average, the relaxation energies by 1.5% of their mean and the barriers by 5% of theirs. In narrower gaps those were 1.3%, 7% and 27%, the last mostly in a few cases. Cross-sections typically moved under twofold, but at worst by over 10⁵ (in Ge). By the later, fuller set of those repeats, about one in nine distances between the minima, and one in seven Huang–Rhys factors, moved by 10% or more. Searching 26 crossings in all coordinates changed their barriers by about 20% of their mean, and lowered 5 by over 0.1 eV. In a small cell, VASP's HSE06 repeated 172 sums of the two relaxation energies to 0.3% of their mean in the wider gaps, and to 0.5% in the narrower. In one more it ended in another electronic state, and was 55% higher. A barrier that rests on an extended curve is rough. Searching 61 defects again, with three times the random moves, found a lower state at 7 of their 183 stable charges (4%).", "definitions": "Q is the mass-weighted distance along the straight line from the higher charge's minimum (x = 0) to the lower's (x = 1). A charge's relaxation energy is its energy at the other's structure above its own minimum. Its phonon energy is from the cell's curvature along Q about that minimum, and its Huang–Rhys factor counts the phonons in its relaxation. A barrier on the curves is the least classical energy at which the two states meet, with the carrier at its band's edge. Tunnelling or a crossing off the line can make a real activation energy far lower, and a repulsive centre's field adds to it. Marcus's is (released − λ)²/4λ, for the mean relaxation energy λ, where the two are within twofold. A capture is inverted if it releases more than the final charge's relaxation energy. Light's energies are vertical ones, between the level and that band's edge. They're given where they lie in the gap and both charges keep the carrier on the defect, and don't show that it glows. A width is at half height, for a Gaussian. It takes one vibration along the line for all those in the cell, and so is narrower than they would give wherever soft and stiff ones both take part. A cross-section is for direct capture by many phonons alone, into one final structure, and is the coefficient over √(3kT/m), with the density-of-states mass. It leaves out capture through excited or hydrogen-like states, other vibrations, Auger capture and light, so a real one can be far larger. The carrier is taken to be in its band, though many oxides trap holes by themselves. A host's atom between the sites, with an empty site beside it, has sometimes just swung aside by about 1 Å, with its bonds whole. A small v is a vacancy.", "notes_with_values_in_HSE06_unless_they_name_another_method": ["In this host HSE06 traps a hole with no defect, about 0.35 eV from its band's edge. So a defect binds one only by as much as its level is deeper than that.", "Some of these results are doubtful; see the notes after them."], "band_gap_eV": {"HSE06": 5.62, "DD-r²SCAN": 6.33, "HISS": 6.49, "r²SCAN": 4.47}, "level_above_valence_band_eV": {"HSE06": 2.62, "DD-r²SCAN": 3.01, "HISS": 3.23, "r²SCAN": 1.82}, "distance_between_the_minima_u½Å": {"HSE06": 3.0, "DD-r²SCAN": 2.97, "HISS": 3.14, "r²SCAN": 2.82}, "longest_move_of_an_atom_Å": {"HSE06": 0.22, "DD-r²SCAN": 0.22, "HISS": 0.25, "r²SCAN": 0.19}, "part_of_each_relaxation_energy_from_ions_beyond_the_cell_eV": 0.29, "states": [{"charge": 2, "net_spin_μB": 1, "structure_in_HSE06": "One C lies between the sites, with 2 O at 1.36 to 1.40 Å, 2 Zr at 2.31 to 2.54 Å, 1 Hf at 2.40 Å and 1 La at 2.92 Å. One La lies on a 7-fold site of Hf, with 7 O at 2.27 to 2.78 Å and 1 C at 2.92 Å. A 4-fold site of O is empty, 1.11 Å from the C and 1.88 Å from the La. Those two atoms are 2.92 Å apart. Of the host's other atoms, these have drawn together: Zr–O from 3.23 to 2.18 Å.", "relaxation_energy_eV": {"HSE06": 1.3, "DD-r²SCAN": 1.34, "HISS": 1.41, "r²SCAN": 1.21}, "phonon_energy_meV": {"HSE06": 31, "DD-r²SCAN": 32, "HISS": 31, "r²SCAN": 32}, "Huang_Rhys_factor": {"HSE06": 36.0, "DD-r²SCAN": 36.0, "HISS": 40.0, "r²SCAN": 32.0}}, {"charge": 1, "net_spin_μB": 0, "structure_in_HSE06": "One C lies 0.99 Å from a 4-fold site of O, with 2 O at 1.47 to 1.48 Å, 2 Zr at 2.15 to 2.36 Å, 1 Hf at 2.47 Å and 1 La at 2.78 Å. One La lies on a 7-fold site of Hf, with 7 O at 2.28 to 2.81 Å and 1 C at 2.78 Å. Those two atoms are 2.78 Å apart. Of the host's other atoms, these have drawn together: Zr–O from 3.23 to 2.42 Å.", "relaxation_energy_eV": {"HSE06": 1.25, "DD-r²SCAN": 1.29, "HISS": 1.36, "r²SCAN": 1.16}, "phonon_energy_meV": {"HSE06": 31, "DD-r²SCAN": 32, "HISS": 32, "r²SCAN": 31}, "Huang_Rhys_factor": {"HSE06": 35.0, "DD-r²SCAN": 35.0, "HISS": 38.0, "r²SCAN": 32.0}}], "electron_capture": {"reaction": "C_O–La_Hf(+2) + e⁻ → C_O–La_Hf(+1)", "centre": "attractive", "energy_released_eV": {"HSE06": 3.0, "DD-r²SCAN": 3.32, "HISS": 3.26, "r²SCAN": 2.65}, "Marcus's_barrier_eV": {"HSE06": 0.58, "DD-r²SCAN": 0.77, "HISS": 0.63, "r²SCAN": 0.45}, "emitted_light_eV": {"HSE06": 1.75, "DD-r²SCAN": 2.03, "HISS": 1.9, "r²SCAN": 1.48}, "its_width_at_0_K_eV": {"HSE06": 0.52, "DD-r²SCAN": 0.53, "HISS": 0.54, "r²SCAN": 0.51}, "absorbed_light_that_frees_the_carrier_eV": {"HSE06": 4.3, "DD-r²SCAN": 4.66, "HISS": 4.67, "r²SCAN": 3.85}, "doubts_on_the_cross_section": "With the coupling at C_O–La_Hf(+2) instead, HSE06 gives 6.7e-22 cm². An attractive centre often captures much faster through its hydrogen-like states.", "direct_multiphonon_cross_section_at_300_K_cm²": {"HSE06": 3.5e-20, "DD-r²SCAN": 3.6e-22, "HISS": 7.9e-21, "r²SCAN": 1.4e-18}, "its_range_among_the_hybrids_in_decades": 2.0, "in_HSE06": {"coupling_eV_per_u½Å": 0.037, "coupling_taken_at": "C_O–La_Hf(+1)", "Sommerfeld_factor_at_300_K": 18.0, "coefficient_at_300_K_cm³_per_s": 3.1e-13, "cross_section_cm²": {"150 K": 5.1e-21, "450 K": 3.2e-19}, "its_activation_energy_near_300_K_eV": 0.12}}, "hole_capture": {"reaction": "C_O–La_Hf(+1) + h⁺ → C_O–La_Hf(+2)", "centre": "repulsive", "energy_released_eV": {"HSE06": 2.62, "DD-r²SCAN": 3.01, "HISS": 3.23, "r²SCAN": 1.82}, "barrier_on_the_curves_eV": {"r²SCAN": 0.09}, "Marcus's_barrier_eV": {"HSE06": 0.35, "DD-r²SCAN": 0.55, "HISS": 0.62, "r²SCAN": 0.09}, "emitted_light_eV": {"HSE06": 1.32, "DD-r²SCAN": 1.67, "HISS": 1.82, "r²SCAN": 0.61}, "its_width_at_0_K_eV": {"HSE06": 0.55, "DD-r²SCAN": 0.56, "HISS": 0.56}, "absorbed_light_that_frees_the_carrier_eV": {"HSE06": 3.87, "DD-r²SCAN": 4.3, "HISS": 4.6, "r²SCAN": 2.98}, "doubts_on_the_cross_section": "With the coupling at C_O–La_Hf(+1) instead, HSE06 gives 7.8e-23 cm².", "direct_multiphonon_cross_section_at_300_K_cm²": {"HSE06": 1.2e-21, "DD-r²SCAN": 1.1e-23, "HISS": 1.9e-24, "r²SCAN": 8.2e-19}, "its_range_among_the_hybrids_in_decades": 2.8, "in_HSE06": {"coupling_eV_per_u½Å": 0.0041, "coupling_taken_at": "C_O–La_Hf(+2)", "Sommerfeld_factor_at_300_K": 0.016, "coefficient_at_300_K_cm³_per_s": 8.7e-15, "cross_section_cm²": {"150 K": 4.9e-23, "450 K": 1.1e-20}, "its_activation_energy_near_300_K_eV": 0.14}}, "agreement_between_methods": {"the_level_lies": {"in the gap's lower half": "HSE06, DD-r²SCAN, HISS and r²SCAN"}, "the_lower_barrier_on_the_curves_is": {"the hole's": "HSE06, DD-r²SCAN, HISS and r²SCAN"}, "the_electron's_capture_is": {"inverted": "HSE06, DD-r²SCAN, HISS and r²SCAN"}, "the_hole's_capture_is": {"inverted": "HSE06, DD-r²SCAN, HISS and r²SCAN"}, "range_of_λ_among_the_hybrids_as_percent_of_its_mean": 8}, "atoms_in_HSE06": {"orbital_that_takes_the_carrier": "By Löwdin's projections at x = 0.5 and one k-point, which can make like atoms differ, it has 39% on C1 (mostly p), 12% on Zr1 (mostly d), 12% on O1 (mostly p), 8% on Zr2 (mostly d) and 7% on O2 (mostly p), and 2% on the half of the atoms that is furthest from the defect.", "bonds_and_near_distances_that_change_most_Å_from_+2_to_+1": ["Zr1–O10 2.179 → 2.422", "O2–Hf2 3.046 → 2.817", "Zr1–O1 2.592 → 2.393", "Zr2–C1 2.545 → 2.358", "Zr1–C1 2.310 → 2.148", "C1–La1 2.915 → 2.780"], "columns": "atom | place at x = 0, in Å from the defect's middle | move to x = 1, in Å | moments at x = 0 and 1, in μB | Bader charges likewise", "nearest_atoms": ["C1 | -0.61 -0.88 0.80 | 0.08 0.20 0.05 | 0.38 0.00 | 0.46 -0.10", "La1 | 0.92 0.92 -0.92 | 0.00 0.00 0.02 | 0.02 0.00 | 2.19 2.18", "O1 | -1.04 -2.17 0.77 | 0.03 0.09 0.04 | 0.15 0.00 | -1.29 -1.26", "O2 | -0.56 -0.37 2.10 | 0.00 0.12 0.16 | 0.10 0.00 | -1.29 -1.24", "O3 | 0.09 2.75 -1.99 | 0.01 0.01 0.01 | 0.00 0.00 | -1.35 -1.35", "Zr1 | 1.30 -1.71 1.80 | -0.12 0.05 -0.10 | 0.11 0.00 | 2.65 2.60", "O4 | 1.71 1.98 1.00 | -0.01 -0.01 0.03 | 0.00 0.00 | -1.34 -1.34", "Hf1 | -1.73 -1.45 -1.25 | 0.01 0.00 0.07 | 0.02 0.00 | 2.72 2.73", "O5 | -0.66 -0.16 -2.41 | 0.00 -0.01 0.03 | 0.00 0.00 | -1.37 -1.37", "O6 | 2.20 -0.52 -2.40 | 0.01 0.00 0.00 | 0.00 0.00 | -1.38 -1.38", "O7 | 2.84 2.03 -1.92 | 0.01 0.01 0.00 | 0.00 0.00 | -1.35 -1.36", "O8 | 2.45 -0.50 0.34 | 0.04 0.01 -0.03 | 0.01 0.00 | -1.38 -1.38", "Zr2 | -2.12 1.08 1.40 | 0.03 -0.07 -0.03 | 0.06 0.00 | 2.67 2.63", "O9 | -3.01 -0.37 0.09 | -0.06 -0.03 0.00 | 0.03 0.00 | -1.38 -1.38", "Hf2 | 1.20 1.12 4.09 | -0.02 -0.04 -0.05 | 0.00 0.00 | 2.76 2.77", "O10 | 2.67 -2.90 3.00 | 0.03 -0.06 0.05 | 0.01 0.00 | -1.40 -1.41"]}, "curves_in_HSE06": {"columns": "x | Q in u½Å | the cell's energy in eV above its own minimum, of C_O–La_Hf(+2) | of C_O–La_Hf(+1). Brackets mark a point that the curve leaves out, as one charge's electrons are changing their state there or before it, and a dash one that wasn't obtained.", "points": ["-1.47 | -4.39 | 2.626 | (5.443)", "-1.10 | -3.31 | 1.421 | 4.021", "-0.74 | -2.22 | 0.614 | 2.793", "-0.37 | -1.10 | 0.146 | 1.757", "0.00 | 0.00 | 0.000 | 0.962", "0.25 | 0.75 | 0.065 | 0.550", "0.50 | 1.50 | 0.258 | 0.249", "0.75 | 2.25 | 0.576 | 0.063", "1.00 | 3.00 | 1.016 | 0.000", "1.37 | 4.12 | 1.898 | 0.147", "1.75 | 5.25 | 3.037 | 0.607", "2.13 | 6.40 | (4.202) | 1.405", "2.53 | 7.59 | – | 2.602"]}, "host_crystal": {"primitive_cell_Å": ["0.0000 5.0511 0.0000", "-0.0077 0.0000 5.0781", "5.2654 0.0000 -0.0080"], "supercell_matrix": [[-2, 1, -1], [1, -2, -1], [-1, -2, 1]], "nearest_image_Å": 12.5, "means_over_directions_in_r²SCAN": {"optical_permittivity": 4.88, "static_permittivity": 23.6, "mean_longitudinal_optical_phonon_meV": 83}, "masses_of_one_band_and_valley_in_HSE06": {"electron": {"density_of_states": 1.8, "harmonic_mean": 1.8}, "hole": {"density_of_states": 2.5, "harmonic_mean": 1.7}}}, "notes_on_the_results": {"notes_with_values_in_HSE06_unless_they_name_another_method": ["In C_O–La_Hf(+2), C has left its site.", "C_O–La_Hf(+2) is never the lowest charge (a negative U), by at least 0.23 eV: +5 and +1 are equal at 2.85 eV from the valence band's edge."]}, "run_times": ["HSE06 relaxation and search for lower electronic states in our DFT code, 3 runs (144 atoms): 29 to 41 s each on one H100.", "HSE06 in our DFT code: both charges' relaxations, the points of both curves, and the searches for lower electronic states (144 atoms): 213 s on one H100.", "HSE06 relaxation of the perfect supercell, and band edges in the primitive cell, in our DFT code (144 atoms): 24 s on one H200.", "HSE06 electron–phonon couplings with the band edges in our DFT code (144 atoms): 140 s on one H100.", "DD-r²SCAN in our DFT code: both charges' relaxations, the points of both curves, and the searches for lower electronic states (144 atoms): 250 s on one H100.", "DD-r²SCAN relaxation of the perfect supercell, and band edges in the primitive cell, in our DFT code (144 atoms): 24 s on one H200.", "HISS in our DFT code: both charges' relaxations, the points of both curves, and the searches for lower electronic states (144 atoms): 304 s on one H100.", "HISS relaxation of the perfect supercell, and band edges in the primitive cell, in our DFT code (144 atoms): 34 s on one H200.", "r²SCAN in our DFT code: both charges' relaxations, the points of both curves, and the searches for lower electronic states (144 atoms): 868 s on 32 vCPUs (Intel Xeon 6975P-C).", "r²SCAN relaxation of the perfect supercell, and band edges in the primitive cell, in our DFT code (144 atoms): 17 s on 32 vCPUs (AMD EPYC)."]}